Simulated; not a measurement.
{"formula": "BaSrBiO4", "space_group": "I4mm", "property": "relaxed structure and formation energy", "method": {"name": "r²SCAN", "program": "dft", "known_error": "On oxides and halides in our tests, it missed measured formation enthalpies by 0.07 eV per atom and volumes by 1% on average. Its competing phases and elements may have used any of our builds. Put on one zero, their energies agreed within 0.13 meV per atom in nine of ten, but about one magnetic run in fifty ended in another state."}, "notes": ["A learned potential took the relaxation's first steps, and DFT finished it. No distortion of lower symmetry was looked for, except any that an order of spins or orbitals brings, so the crystal may be unstable against one.", "The values with spin–orbit coupling rest on a further run, with no atom moved. All the others leave it out. In our tests on four compounds of Pb, formation energies lay 0.12 eV per atom below measured enthalpies on average without the coupling, and 0.03 below with it.", "The hull is built from a list of measured and predicted phases of these elements, in the same method. Most of those were relaxed by a learned potential and then loosely by DFT, which in a few left the potential's cell as it was.", "Without spin–orbit coupling, which lowers free atoms of Tl, Pb, Bi and Po, the cohesive energy is too high.", "The states at the Fermi level are averaged over about 0.1 eV.", "A label such as O1 counts that element's sites, in the structure's order.", "The formation energy is relative to bcc Ba, fcc Sr (ferromagnetic in r²SCAN, unlike the real metal; the moments lower that metal by about 8 meV per Sr atom), rhombohedral Bi and O₂ molecules.", "Our list of phases has no other structure of this formula, so none was compared."], "caution": "Some of these results are doubtful; see the notes after them.", "structure": {"cell": {"a": 4.323, "c": 13.208}, "sites": [["Ba", "2a", 0, 0, 0], ["Sr", "2a", 0, 0, 0.2936], ["Bi", "2a", 0, 0, 0.6501], ["O", "2a", 0, 0, 0.4761], ["O", "2a", 0, 0, 0.8153], ["O", "4b", 0, 0.5, 0.1552]], "relaxed_in": "r²SCAN", "before_relaxation": {"source": "a calculated one from the Alexandria database", "space_group": "I4mm", "cell": {"a": 4.391, "c": 13.306}, "sites": [["Ba", "2a", 0, 0, 0], ["Sr", "2a", 0, 0, 0.2924], ["Bi", "2a", 0, 0, 0.6486], ["O", "2a", 0, 0, 0.4743], ["O", "2a", 0, 0, 0.8142], ["O", "4b", 0, 0.5, 0.1538]]}}, "values": {"formation_energy_eV_per_atom": -2.194, "energy_above_hull_meV_per_atom": 88, "cohesive_energy_eV_per_atom": 4.69, "band_gap_eV": 0.0, "states_at_fermi_level_per_eV_per_atom": 0.1, "unenhanced_sommerfeld_coefficient_mJ_per_K2_per_mol_of_atoms": 0.24, "density_g_per_cm3": 6.7, "volume_Å3_per_atom": 17.63, "magnetic_order": "none", "formation_energy_with_spin_orbit_eV_per_atom": -2.127, "band_gap_with_spin_orbit_eV": 0.0, "states_at_fermi_level_with_spin_orbit_per_eV_per_atom": 0.1, "dimensions_of_bonding": 3, "is_polar": true, "nearest_neighbours_Å": {"Bi–O": 2.16, "Sr–O": 2.41, "Ba–O": 2.44}, "neighbours": {"Ba": "9 O (1 at 2.44, 4 at 2.98 and 4 at 3.07 Å)", "Sr": "9 O (1 at 2.41, 4 at 2.83 and 4 at 3.07 Å)", "Bi": "6 O (4 at 2.16, 1 at 2.18 and 1 at 2.30 Å) [BiO₆ octahedron]", "O1": "1 Bi at 2.30 Å, 1 Sr at 2.41 Å and 4 Ba at 3.07 Å", "O2": "1 Bi at 2.18 Å, 1 Ba at 2.44 Å and 4 Sr at 3.07 Å", "O3": "2 Bi at 2.16 Å (176° apart), 2 Sr at 2.83 Å and 2 Ba at 2.98 Å"}, "shortest_distances_of_other_pairs_Å": {"Sr–Bi": 3.6, "Ba–Bi": 3.64, "Ba–Sr": 3.88}, "lowest_mixture_of_other_formulas": [{"formula": "Ba4SrBi3O12", "space_group": "C2/m", "share_of_atoms": 0.571, "formation_energy_eV_per_atom": -2.151, "structure_is_by_analogy": true}, {"formula": "SrO", "space_group": "Fm-3m", "share_of_atoms": 0.171, "formation_energy_eV_per_atom": -2.976, "structure_is_from": "the Materials Project"}, {"formula": "Ba2Bi2O5", "space_group": "P2_1/c", "share_of_atoms": 0.129, "formation_energy_eV_per_atom": -2.091, "structure_is_from": "the Materials Project"}, {"formula": "Sr2Bi2O5", "space_group": "Pnma", "share_of_atoms": 0.129, "formation_energy_eV_per_atom": -2.13, "structure_is_from": "the Materials Project"}], "energy_above_that_mixture_meV_per_atom": 88}, "notes_on_the_results": {"notes": ["Through its 9 O, Ba shares faces with 4 Ba, 1 Sr and 4 Bi, edges with 4 Sr, and corners with 4 Ba, 4 Sr and 1 Bi. Through its 9 O, Sr shares faces with 1 Ba, 4 Sr and 4 Bi, edges with 4 Ba, and corners with 4 Ba, 4 Sr and 1 Bi. Through its 6 O, Bi shares faces with 4 Ba and 4 Sr, and corners with 1 Ba, 1 Sr and 4 Bi (Bi–O–Bi 176°).", "No moments survive from a start with parallel spins.", "By the formula's charges, its Bi has a partly filled s shell, so in the real crystal those ions may split into two valences and open a gap. In our tests BaBiO₃, SrBiO₃ and BiO₂ were metals with one Bi site, but had gaps in lower forms with two."]}, "run_times": {"relaxation_and_ground_state": ["The learned potential PET-MAD, first guess at the structure, which DFT may not use (7 atoms): 11 s on 4 vCPUs (AMD EPYC).", "r²SCAN single point, 4 runs (7 atoms): from 6 s (147 k-points, light settings) to 19 s (800 k-points) on 4 vCPUs (AMD EPYC), summing to 43 s.", "r²SCAN relaxation (7 atoms, 288 k-points, 5 steps): 18 s on 4 vCPUs (AMD EPYC).", "r²SCAN single point with band energies (7 atoms, 400 k-points, bands at 172 k-points): 32 s on 4 vCPUs (AMD EPYC).", "r²SCAN single point with density of states (7 atoms, 147 k-points, 1,176-point k-mesh for the density of states): 21 s on 4 vCPUs (AMD EPYC).", "r²SCAN+SOC single point with density of states (7 atoms, 147 k-points, 1,176-point k-mesh for the density of states): 18 s on 16 vCPUs (AMD EPYC).", "Together these used 13 vCPU-minutes."]}}